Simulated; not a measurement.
{"formula": "Ag2AlBS4", "space_group": "I-4", "property": "point defect", "of": {"defect": "S on Al's site"}, "method": {"name": "HSE06 supercell at one k-point, with the atoms held where r²SCAN left them after a search in PBEsol, and corrected for its size", "program": "VASP 6.6.1, with our DFT code for the band gap and the permittivities, and pydefect 0.10.1 for the correction"}, "notes": ["Charges from +3 to −3 were calculated, in a supercell of 48 atoms whose images lie 10.0 Å apart. There, at one mean-value k-point, away from Γ, VASP relaxed 29 defect structures with PBEsol, and then, with r²SCAN, the best at each charge that the defect held. A relaxation stops, often at its first step in the second functional, once it is predicted to gain under 4 meV more in the first or 8 meV in the second, and that gain is counted. One that runs out of steps may have up to 50 meV left. The size correction (after Kumagai and Oba) uses a static permittivity of 8.0 to 8.7 by axis.", "VASP then ran HSE06 on six of the defect's structures and on the perfect cell, with the atoms held. Those are the states that were stable in r²SCAN or might become so, and the hybrid hasn't tested any other charge. The valence-band top is the perfect cell's highest level, moved by r²SCAN's step from its k-point to the true top, and the gap of 3.2 eV is HSE06's by our DFT code.", "The remaining notes are on the crystal's structure and ground state.", "r²SCAN puts Cu's and Ag's filled d levels too high, so such a compound's gap is typically 0.6 to 1.1 eV too narrow, and can close."], "caution": "Some of these results are doubtful; see the notes after them.", "values": {"host_band_gap_eV": 3.23, "stable_charges": [2, 1, 0, -1, -3], "further_charges_may_be_stable": true, "transition_levels": [{"charges": "+2/+1", "above_valence_band_eV": 0.02, "below_conduction_band_eV": 3.21}, {"charges": "+1/0", "above_valence_band_eV": 0.2, "below_conduction_band_eV": 3.03}, {"charges": "0/-1", "above_valence_band_eV": 0.86, "below_conduction_band_eV": 2.37}, {"charges": "-1/-3", "above_valence_band_eV": 2.11, "below_conduction_band_eV": 1.12}]}, "structure": {"cell": {"a": 5.59, "c": 9.546}, "sites": [["Ag", "2a", 0, 0, 0], ["Ag", "2c", 0, 0.5, 0.25], ["Al", "2b", 0, 0, 0.5], ["B", "2d", 0, 0.5, 0.75], ["S", "8g", 0.1821, 0.2784, 0.6353]], "relaxed_in": "r²SCAN", "starting_structure": "a calculated one from the Alexandria database"}, "ground_state": {"method": "r²SCAN", "program": "our DFT code", "energy_above_hull_meV_per_atom": 28, "magnetic_order": "none"}, "notes_on_the_results": {"notes": ["As the Fermi level rises through the gap, the defect's charge goes from +2 to +1, then 0, then −1, then −3. (+2/+1) lies 0.02 eV above the valence-band top and 3.21 eV below the conduction-band bottom. (+1/0) lies 0.20 eV above the valence-band top and 3.03 eV below the conduction-band bottom. (0/−1) lies 0.86 eV above the valence-band top and 2.37 eV below the conduction-band bottom. (−1/−3) lies 2.11 eV above the valence-band top and 1.12 eV below the conduction-band bottom. It takes more than one electron at once, but there the charge −2 lies 0.10 eV higher, so near that a negative U isn't shown.", "Counting from the valence-band top, the study from r²SCAN's energies, in the same gap, has (+2/+1) at 0.01 eV; (+1/0) at 0.53 eV; (0/−1) at 1.05 eV; (−1/−3) at 2.08 eV. Not all of that study's levels are settled.", "At a charge of +2, with one unpaired electron and 45% of the atoms' spin on one S, it has 2 S at 2.07 to 2.15 Å, where Al had 4 S at 2.26 Å (of which 2 S are now 2.57 to 2.79 Å away), and lies 0.3 Å off the site. At a charge of +1, it has 3 S at 2.05 to 2.47 Å, where Al had 4 S at 2.26 Å (of which 1 S is now 3.27 Å away), and lies 1.1 Å off the site. At a charge of 0, with one unpaired electron and 57% of the atoms' spin on two S, it has 2 S at 2.07 to 2.24 Å, where Al had 4 S at 2.26 Å (of which 2 S are now 2.59 to 3.21 Å away), and lies 1.1 Å off the site. At a charge of −1, it has 2 S at 2.13 Å, where Al had 4 S at 2.26 Å (of which 2 S are now 2.80 to 3.16 Å away), and lies 1.0 Å off the site, and one S atom has moved 0.8 Å away from the defect's site. At a charge of −3, it has 1 S at 2.06 Å and 1 Ag at 2.45 Å, where Al had 4 S at 2.26 Å (of which 3 S are now 3.05 to 3.65 Å away), and lies 2.0 Å off the site, and 2 Ag atoms have moved 1.7 to 1.9 Å off their sites.", "At a charge of −3 at least one starting structure didn't settle, or rearranged the whole cell, and is left out. That near the valence-band top, and at so high a charge, (+2/+1) may not lie in the gap at all, given the error of the correction for the cell's size.", "At a charge of −3 it has moved so far that it is really an interstitial beside a vacancy. Only the nearest neighbours are listed, so longer bonds may be left out.", "The charge +1 is stable by only 0.09 eV, which is within this method's error, so it may not be stable at all. HSE06 often makes so wide a gap too narrow, by a few tenths of an eV or, in the widest, by over 2 eV, so levels may lie further from one edge or both than is given, and one just inside the true gap may be missed."], "on_the_method": {"known_error": "This sort of defect wasn't checked systematically, but donors' levels deeper than 0.1 eV were 0.3 eV from measured ones on average, and anion vacancies' 0.5 eV."}}, "run_times": {"this_property": ["Our DFT code, r²SCAN single point (8 atoms, 4×4×4 k-mesh): 12 s on 4 vCPUs (AMD EPYC 7R43).", "Our DFT code, HSE06 single point with band energies (8 atoms, 4×4×4 k-mesh, bands at 1 k-point): 19 s on 16 vCPUs (Intel Xeon).", "Our DFT code, r²SCAN single point with band energies (8 atoms, 128 k-points, bands at 4 k-points): 8 s on 4 vCPUs (Intel Xeon Platinum 8488C).", "Our DFT code, r²SCAN DFPT Γ-point phonons, permittivity and Born charges with their ground state (8 atoms, 5×5×5 k-mesh, further k-points of its own for the field's response): 19 s on 16 vCPUs (AMD EPYC).", "pydefect, finite-size charge corrections, 39 runs: 1 to 3 s each on 4 vCPUs, summing to 80 s.", "Its runs, timed or not, include those on the perfect crystal, and the semilocal search for the defect's structures."]}}